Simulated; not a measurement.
{"formula": "Nb3Br8", "space_group": "R-3m", "property": "relaxed structure and ground state", "method": {"name": "MS2", "program": "VASP 6.6.1", "in_general": "The crystal is relaxed with density functional theory in VASP, a plane-wave PAW code, using MS2, a meta-GGA functional, with spin. DFT starts from a learned potential's guess (PET-MAD or PET-OMat) where that lies near the starting structure, and from the starting structure too where the guess goes far. A few collinear magnetic orders are tried wherever a moment survives, and the relaxation keeps the starting symmetry unless such an order lowers it. All this is at 0 K, for perfectly ordered crystals, without zero-point energy, spin–orbit coupling, a Hubbard U or long-range dispersion forces. VASP gives the energies, forces and stresses, and our own optimiser moves the atoms and the cell, with the stress corrected for the finite cutoff. In our tests, runs on one structure settled in states up to 0.17 eV per atom apart, and volumes were up to 8% too small."}, "structure": {"cell": {"a": 7.105, "c": 41.339}, "sites": [["Nb", "18h", 0.1345, 0.8655, 0.4155], ["Br", "6c", 0, 0, 0.2174], ["Br", "6c", 0, 0, 0.3677], ["Br", "18h", 0.1644, 0.8356, 0.9523], ["Br", "18h", 0.1651, 0.8349, 0.5421]], "relaxed_in": "MS2", "starting_structure": "a measured one from the Crystallography Open Database", "before_relaxation": {"space_group": "R-3m", "cell": {"a": 7.08, "c": 38.975}, "sites": [["Nb", "18h", 0.1357, 0.8643, 0.4159], ["Br", "6c", 0, 0, 0.2152], ["Br", "6c", 0, 0, 0.3648], ["Br", "18h", 0.163, 0.837, 0.9545], ["Br", "18h", 0.1663, 0.8337, 0.5398]]}}, "values": {"volume_Å3_per_atom": 27.38, "density_g_per_cm3": 5.06, "formation_energy_eV_per_atom": -0.992, "band_gap_eV": 0.55, "least_direct_gap_eV": 0.63, "magnetic_order": "antiferromagnetic", "net_spin_moment_μB_per_formula_unit": 0.0, "largest_atomic_spin_moment_μB": 0.18}, "measured": ["Measured at an unlisted temperature: a = 7.080 Å and c = 38.975 Å (Journal of the Less-Common Metals 11, 31, 1966; COD 1539108). The relaxed volume is 6.8% larger. In the measured cell, the relaxed fractional coordinates put every atom within 0.12 Å of its measured place."], "notes_on_the_results": {"notes": ["Relaxed Nb₃Br₈: space group R-3m, 22 atoms in the primitive cell, 27.38 Å³ per atom, 5.06 g/cm³", "Neighbours: Nb has 6 Br at 2.57 to 2.82 Å and 2 Nb at 2.87 Å [NbBr₆ octahedron, angles 79 to 111°]. Br1 has 3 Nb at 2.82 Å. Br2 has 3 Nb at 2.58 Å. Br3 has 2 Nb at 2.69 Å (104° apart). Br4 has 2 Nb at 2.57 Å (68° apart).", "The strongest bonds, judged by their lengths, form layers, and the shortest contact between those is Br–Br at 3.98 Å.", "Formation energy: −0.992 eV per atom, from bcc Nb (space group Im-3m) and solid Br₂ (space group Cmce).", "Magnetism: antiferromagnetic, with no net moment. Spins are parallel out to 6.19 Å, and opposed in all of the Nb–Nb pairs at 6.84 Å and in none at 7.10 Å. The spins form alternating (001) layers, 6.8 to 7.0 Å apart. The moments within atomic spheres, whose radii are about 0.4 of each atom's shortest bond and so grow with it, are Nb ±0.18 μB.", "This is the lowest state found from seven collinear starts. On the structure relaxed from parallel spins, rougher runs with fewer k-points give the states these energies in meV per Nb, by the share of Nb–Nb pairs that are opposed: this order (none at 4.24 Å, all at 6.86 Å and all at 7.37 Å), −4.7; none at 4.24 Å, all at 6.86 Å and none at 7.37 Å, −0.3; parallel, 0; 2/3 at 4.24 Å, 2/3 at 6.86 Å and none at 7.37 Å, +0.8. With each relaxed and with the full k-points, this state lies 5.4 meV per Nb below parallel spins. The list leaves out further states, from +1.0 up.", "Band gap (MS2): 0.55 eV, indirect, from the zone-boundary point k = (0, 0, 1.5) to the zone-boundary point k = (0.5, 0, 0.5). The least direct gap is 0.63 eV, at a point near k = (0.15, 0.06, 1.5). Here k is in the reciprocal axes of the conventional cell."]}, "run_times": {"this_calculation": ["VASP, MS2 single point, 6 runs (22 atoms, light settings): from 4.0 min (25 k-points) to 17 min (32 k-points, spin-polarised) on 4 vCPUs, summing to 63 min.", "VASP, MS2 single point, 5 runs (spin-polarised): from 8.5 min (22 atoms, 25 k-points, light settings) to 20 min (44 atoms, 18 k-points, light settings) on 16 vCPUs, summing to 79 min.", "The learned potential PET-OMat, finite-difference Hessian to precondition DFT's relaxation, 3 runs (22 atoms): 9 to 11 s each on 4 vCPUs (AMD EPYC), summing to 31 s.", "VASP, MS2 relaxation, 3 runs (22 atoms, spin-polarised): from 17 min (49 k-points, 3 steps) to 19 min (49 k-points, 4 steps) on 16 vCPUs, summing to 55 min.", "VASP, MS2 single point with band energies (22 atoms, 49 k-points, bands at 86 k-points, spin-polarised): 53 min on 16 vCPUs (AMD EPYC).", "Together these used 54 vCPU-hours."]}}